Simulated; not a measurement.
{"material": "amorphous Hf₀.₇In₀.₃O₁.₈₅ on GaN", "family": "amorphous insulators on GaN and silicon carbide", "design": {"channel": "GaN", "host": "Hf", "guest": "In", "share": 0.3, "nitrogen": 0}, "what": "one periodic stack of amorphous Hf₀.₇In₀.₃O₁.₈₅ and GaN(0001), with two interfaces", "formula": "Ga120Hf28In12H18N120O83", "method": "Quenched from the melt with the learned potential PET-MAD, and partly relaxed in r²SCAN with the channel's inner planes held. The barriers use this stack's line-up, HSE06 edges for the channel, and dielectric-dependent PBE0 edges for the vibrating glass. The channel is two mirrored halves, whose backs are capped with hydrogen and face each other across a gap.", "check_against_measurements": {"summary": "Barriers for holes were compared with 18 photoemission values from three groups, mostly of simple oxides on GaN. A change of insulator within one group's values was 0.63 eV off, against 1.03 eV for predicting no change, but among the metal oxides alone it was hardly better than predicting no change. Barriers for electrons failed the same check (1.6 eV off, no better than no change), and oxynitrides, the interface's own dipole and the other properties are unchecked.", "properties": {"barrier for holes": {"bar": "missed, with an error in a change of 0.63 eV, where 0.5 was allowed and predicting no change gives 1.03", "least_change_taken_as_resolved": "0.65 eV"}}, "failed": {"barrier for electrons": "an error in a change of 1.63 eV, against a bar of 0.50 and 1.60 for predicting no change"}}, "known_limit": "Against 12 measured cases on GaN and SiC, ten of this method's conduction edges were within about 0.8 eV, as often high as low. MgO's was about 3 eV too low, and that of an oxide of Al and Ti 1.5 eV too high. So a change in the barrier for electrons between insulators was no better than predicting none.", "caveats": ["By our own rule, a cell is partly crystallised if its cations' strongest Bragg peak is over half a perfect crystal's. Glassy ones have 0.15 to 0.4 of it, and some lie between.", "The hybrid's gaps of these glasses can miss those of real films by about 2 eV either way. Silica's is 9.9 eV against a measured 8.9 (Afanas'ev and Stesmans, 2000), and MgO's barriers on GaN are 2.3 eV for holes and 0.1 for electrons, against a measured 1.2 and 2.8 (Supardan and colleagues, 2019)."], "against_photoemission": "This very pair wasn't compared. In the check's HfO₂ on GaN, the barrier for holes is 0.31 eV above the median of 2 series of measurements (whose values span 1.3 eV). This design may miss by another amount.", "quench_ps": 13.8, "partly_crystallised": false, "strongest_bragg_peak_of_the_cations": 0.276, "barriers_ev": {"electrons": 0.529, "holes": 1.194}, "r2scan_gap_at_one_k_point_ev": 2.291, "largest_force_left_ev_angstrom": 0.105, "structure_from_learned_potential": {"lattice_angstrom": [[9.567, 5.524, 0.0], [-9.567, 5.524, 0.0], [0.0, 0.0, 46.206]], "sites_fractional": [["Ga", 0.9957, 0.5013, 0.6061], ["Ga", 0.1651, 0.8354, 0.6099], ["Ga", 0.9955, 0.9962, 0.6054], ["Ga", 0.1673, 0.3371, 0.605], ["Ga", 0.3333, 0.669, 0.6083], ["Ga", 0.3327, 0.1648, 0.6071], ["Ga", 0.4966, 0.4986, 0.6078], ["Ga", 0.6599, 0.8281, 0.6042], ["Ga", 0.4971, 0.9995, 0.6095], ["Ga", 0.6653, 0.3338, 0.6076], ["Ga", 0.8316, 0.6645, 0.6087], ["Ga", 0.8317, 0.1664, 0.6043], ["N", 0.165, 0.6694, 0.5948], ["N", 0.3299, 0.9979, 0.5937], ["N", 0.1644, 0.1659, 0.5938], ["N", 0.3334, 0.5027, 0.5927], ["N", 0.4954, 0.8352, 0.5929], ["N", 0.497, 0.3318, 0.5936], ["N", 0.6652, 0.6614, 0.5934], ["N", 0.8309, 0.9976, 0.5919], ["N", 0.6629, 0.1658, 0.5938], ["N", 0.8296, 0.4999, 0.5927], ["N", 0.9982, 0.8308, 0.5938], ["N", 0.9997, 0.3357, 0.5922], ["Ga", 0.167, 0.6678, 0.5519], ["Ga", 0.3328, 0.9992, 0.5516], ["Ga", 0.1668, 0.1665, 0.5511], ["Ga", 0.3342, 0.5012, 0.5509], ["Ga", 0.4986, 0.8339, 0.5511], ["Ga", 0.4996, 0.3333, 0.5514], ["Ga", 0.6669, 0.665, 0.5512], ["Ga", 0.8331, 0.9996, 0.5502], ["Ga", 0.6651, 0.1663, 0.5514], ["Ga", 0.8325, 0.5001, 0.551], ["Ga", 0.0002, 0.8322, 0.5515], ["Ga", 0.0002, 0.3341, 0.5504], ["N", 0.0, 0.5, 0.5372], ["N", 0.1667, 0.8333, 0.5372], ["N", 0.0, 0.0, 0.5372], ["N", 0.1667, 0.3333, 0.5372], ["N", 0.3333, 0.6667, 0.5372], ["N", 0.3333, 0.1667, 0.5372], ["N", 0.5, 0.5, 0.5372], ["N", 0.6667, 0.8333, 0.5372], ["N", 0.5, 0.0, 0.5372], ["N", 0.6667, 0.3333, 0.5372], ["N", 0.8333, 0.6667, 0.5372], ["N", 0.8333, 0.1667, 0.5372], ["Ga", 0.0, 0.5, 0.4948], ["Ga", 0.1667, 0.8333, 0.4948], ["Ga", 0.0, 0.0, 0.4948], ["Ga", 0.1667, 0.3333, 0.4948], ["Ga", 0.3333, 0.6667, 0.4948], ["Ga", 0.3333, 0.1667, 0.4948], ["Ga", 0.5, 0.5, 0.4948], ["Ga", 0.6667, 0.8333, 0.4948], ["Ga", 0.5, 0.0, 0.4948], ["Ga", 0.6667, 0.3333, 0.4948], ["Ga", 0.8333, 0.6667, 0.4948], ["Ga", 0.8333, 0.1667, 0.4948], ["N", 0.1667, 0.6667, 0.481], ["N", 0.3333, 1.0, 0.481], ["N", 0.1667, 0.1667, 0.481], ["N", 0.3333, 0.5, 0.481], ["N", 0.5, 0.8333, 0.481], ["N", 0.5, 0.3333, 0.481], ["N", 0.6667, 0.6667, 0.481], ["N", 0.8333, 1.0, 0.481], ["N", 0.6667, 0.1667, 0.481], ["N", 0.8333, 0.5, 0.481], ["N", 0.0, 0.8333, 0.481], ["N", 1.0, 0.3333, 0.481], ["Ga", 0.1667, 0.6667, 0.4386], ["Ga", 0.3333, 1.0, 0.4386], ["Ga", 0.1667, 0.1667, 0.4386], ["Ga", 0.3333, 0.5, 0.4386], ["Ga", 0.5, 0.8333, 0.4386], ["Ga", 0.5, 0.3333, 0.4386], ["Ga", 0.6667, 0.6667, 0.4386], ["Ga", 0.8333, 1.0, 0.4386], ["Ga", 0.6667, 0.1667, 0.4386], ["Ga", 0.8333, 0.5, 0.4386], ["Ga", 0.0, 0.8333, 0.4386], ["Ga", 1.0, 0.3333, 0.4386], ["N", 0.0, 0.5, 0.4248], ["N", 0.1667, 0.8333, 0.4248], ["N", 0.0, 0.0, 0.4248], ["N", 0.1667, 0.3333, 0.4248], ["N", 0.3333, 0.6667, 0.4248], ["N", 0.3333, 0.1667, 0.4248], ["N", 0.5, 0.5, 0.4248], ["N", 0.6667, 0.8333, 0.4248], ["N", 0.5, 0.0, 0.4248], ["N", 0.6667, 0.3333, 0.4248], ["N", 0.8333, 0.6667, 0.4248], ["N", 0.8333, 0.1667, 0.4248], ["Ga", 0.0, 0.5, 0.3824], ["Ga", 0.1667, 0.8333, 0.3824], ["Ga", 0.0, 0.0, 0.3824], ["Ga", 0.1667, 0.3333, 0.3824], ["Ga", 0.3333, 0.6667, 0.3824], ["Ga", 0.3333, 0.1667, 0.3824], ["Ga", 0.5, 0.5, 0.3824], ["Ga", 0.6667, 0.8333, 0.3824], ["Ga", 0.5, 0.0, 0.3824], ["Ga", 0.6667, 0.3333, 0.3824], ["Ga", 0.8333, 0.6667, 0.3824], ["Ga", 0.8333, 0.1667, 0.3824], ["N", 0.1667, 0.6667, 0.3685], ["N", 0.3333, 1.0, 0.3685], ["N", 0.1667, 0.1667, 0.3685], ["N", 0.3333, 0.5, 0.3685], ["N", 0.5, 0.8333, 0.3685], ["N", 0.5, 0.3333, 0.3685], ["N", 0.6667, 0.6667, 0.3685], ["N", 0.8333, 1.0, 0.3685], ["N", 0.6667, 0.1667, 0.3685], ["N", 0.8333, 0.5, 0.3685], ["N", 0.0, 0.8333, 0.3685], ["N", 1.0, 0.3333, 0.3685], ["H", 0.3333, 1.0, 0.3465], ["H", 0.1667, 0.1667, 0.3465], ["H", 0.3333, 0.5, 0.3465], ["H", 0.5, 0.8333, 0.3465], ["H", 0.6667, 0.6667, 0.3465], ["H", 0.6667, 0.1667, 0.3465], ["H", 0.8333, 0.5, 0.3465], ["H", 0.0, 0.8333, 0.3465], ["H", 1.0, 0.3333, 0.3465], ["Ga", 0.0012, 0.504, 0.0006], ["Ga", 0.1729, 0.8396, 0.9984], ["Ga", 0.0049, 0.0048, 0.9995], ["Ga", 0.1686, 0.3388, 0.0004], ["Ga", 0.3374, 0.6727, 0.9994], ["Ga", 0.3352, 0.1683, 0.0], ["Ga", 0.5028, 0.5028, 0.0009], ["Ga", 0.6716, 0.8405, 0.999], ["Ga", 0.509, 0.0082, 0.9992], ["Ga", 0.6711, 0.3411, 0.0005], ["Ga", 0.8376, 0.6732, 0.0046], ["Ga", 0.8398, 0.1715, 0.0012], ["N", 0.1702, 0.6715, 0.0129], ["N", 0.3404, 0.0048, 0.0135], ["N", 0.17, 0.1721, 0.0133], ["N", 0.3367, 0.5058, 0.0137], ["N", 0.5041, 0.8385, 0.0131], ["N", 0.501, 0.3356, 0.0141], ["N", 0.6659, 0.6717, 0.0142], ["N", 0.8383, 0.0034, 0.0142], ["N", 0.6724, 0.1743, 0.0136], ["N", 0.8359, 0.5042, 0.0153], ["N", 0.0091, 0.841, 0.0146], ["N", 0.0036, 0.3389, 0.0146], ["Ga", 0.1674, 0.6678, 0.0556], ["Ga", 0.3345, 0.0005, 0.0557], ["Ga", 0.167, 0.1673, 0.0559], ["Ga", 0.3336, 0.501, 0.0561], ["Ga", 0.5007, 0.834, 0.0557], ["Ga", 0.4999, 0.3333, 0.0562], ["Ga", 0.6656, 0.6675, 0.0565], ["Ga", 0.8341, 1.0, 0.0562], ["Ga", 0.6672, 0.1674, 0.056], ["Ga", 0.8337, 0.4997, 0.0569], ["Ga", 0.0027, 0.8355, 0.0565], ["Ga", 0.0005, 0.3341, 0.0564], ["N", 0.0, 0.5, 0.0701], ["N", 0.1667, 0.8333, 0.0701], ["N", 0.0, 0.0, 0.0701], ["N", 0.1667, 0.3333, 0.0701], ["N", 0.3333, 0.6667, 0.0701], ["N", 0.3333, 0.1667, 0.0701], ["N", 0.5, 0.5, 0.0701], ["N", 0.6667, 0.8333, 0.0701], ["N", 0.5, 0.0, 0.0701], ["N", 0.6667, 0.3333, 0.0701], ["N", 0.8333, 0.6667, 0.0701], ["N", 0.8333, 0.1667, 0.0701], ["Ga", 0.0, 0.5, 0.1124], ["Ga", 0.1667, 0.8333, 0.1124], ["Ga", 0.0, 0.0, 0.1124], ["Ga", 0.1667, 0.3333, 0.1124], ["Ga", 0.3333, 0.6667, 0.1124], ["Ga", 0.3333, 0.1667, 0.1124], ["Ga", 0.5, 0.5, 0.1124], ["Ga", 0.6667, 0.8333, 0.1124], ["Ga", 0.5, 0.0, 0.1124], ["Ga", 0.6667, 0.3333, 0.1124], ["Ga", 0.8333, 0.6667, 0.1124], ["Ga", 0.8333, 0.1667, 0.1124], ["N", 0.1667, 0.6667, 0.1263], ["N", 0.3333, 1.0, 0.1263], ["N", 0.1667, 0.1667, 0.1263], ["N", 0.3333, 0.5, 0.1263], ["N", 0.5, 0.8333, 0.1263], ["N", 0.5, 0.3333, 0.1263], ["N", 0.6667, 0.6667, 0.1263], ["N", 0.8333, 1.0, 0.1263], ["N", 0.6667, 0.1667, 0.1263], ["N", 0.8333, 0.5, 0.1263], ["N", 0.0, 0.8333, 0.1263], ["N", 1.0, 0.3333, 0.1263], ["Ga", 0.1667, 0.6667, 0.1686], ["Ga", 0.3333, 1.0, 0.1686], ["Ga", 0.1667, 0.1667, 0.1686], ["Ga", 0.3333, 0.5, 0.1686], ["Ga", 0.5, 0.8333, 0.1686], ["Ga", 0.5, 0.3333, 0.1686], ["Ga", 0.6667, 0.6667, 0.1686], ["Ga", 0.8333, 1.0, 0.1686], ["Ga", 0.6667, 0.1667, 0.1686], ["Ga", 0.8333, 0.5, 0.1686], ["Ga", 0.0, 0.8333, 0.1686], ["Ga", 1.0, 0.3333, 0.1686], ["N", 0.0, 0.5, 0.1825], ["N", 0.1667, 0.8333, 0.1825], ["N", 0.0, 0.0, 0.1825], ["N", 0.1667, 0.3333, 0.1825], ["N", 0.3333, 0.6667, 0.1825], ["N", 0.3333, 0.1667, 0.1825], ["N", 0.5, 0.5, 0.1825], ["N", 0.6667, 0.8333, 0.1825], ["N", 0.5, 0.0, 0.1825], ["N", 0.6667, 0.3333, 0.1825], ["N", 0.8333, 0.6667, 0.1825], ["N", 0.8333, 0.1667, 0.1825], ["Ga", 0.0, 0.5, 0.2248], ["Ga", 0.1667, 0.8333, 0.2248], ["Ga", 0.0, 0.0, 0.2248], ["Ga", 0.1667, 0.3333, 0.2248], ["Ga", 0.3333, 0.6667, 0.2248], ["Ga", 0.3333, 0.1667, 0.2248], ["Ga", 0.5, 0.5, 0.2248], ["Ga", 0.6667, 0.8333, 0.2248], ["Ga", 0.5, 0.0, 0.2248], ["Ga", 0.6667, 0.3333, 0.2248], ["Ga", 0.8333, 0.6667, 0.2248], ["Ga", 0.8333, 0.1667, 0.2248], ["N", 0.1667, 0.6667, 0.2387], ["N", 0.3333, 1.0, 0.2387], ["N", 0.1667, 0.1667, 0.2387], ["N", 0.3333, 0.5, 0.2387], ["N", 0.5, 0.8333, 0.2387], ["N", 0.5, 0.3333, 0.2387], ["N", 0.6667, 0.6667, 0.2387], ["N", 0.8333, 1.0, 0.2387], ["N", 0.6667, 0.1667, 0.2387], ["N", 0.8333, 0.5, 0.2387], ["N", 0.0, 0.8333, 0.2387], ["N", 1.0, 0.3333, 0.2387], ["H", 0.3333, 1.0, 0.2608], ["H", 0.1667, 0.1667, 0.2608], ["H", 0.3333, 0.5, 0.2608], ["H", 0.5, 0.8333, 0.2608], ["H", 0.6667, 0.6667, 0.2608], ["H", 0.6667, 0.1667, 0.2608], ["H", 0.8333, 0.5, 0.2608], ["H", 0.0, 0.8333, 0.2608], ["H", 1.0, 0.3333, 0.2608], ["O", 0.8829, 0.7905, 0.7575], ["O", 0.7911, 0.2216, 0.9099], ["O", 0.4205, 0.1614, 0.703], ["In", 0.6622, 0.8037, 0.7234], ["Hf", 0.657, 0.6047, 0.8741], ["In", 0.9878, 0.3433, 0.9364], ["O", 0.9513, 0.3975, 0.858], ["O", 0.1594, 0.4896, 0.6924], ["Hf", 0.4451, 0.7504, 0.8753], ["O", 0.9651, 0.4755, 0.6455], ["O", 0.0843, 0.1181, 0.7499], ["O", 0.0114, 0.1642, 0.7975], ["Hf", 0.7999, 0.1476, 0.719], ["Hf", 0.9478, 0.0131, 0.8731], ["O", 0.3418, 0.1144, 0.8342], ["O", 0.7335, 0.6459, 0.8114], ["O", 0.6655, 0.3558, 0.647], ["Hf", 0.7169, 0.2716, 0.7719], ["O", 0.7232, 0.6479, 0.9139], ["O", 0.3363, 0.1647, 0.9594], ["O", 0.1911, 0.5652, 0.7519], ["O", 0.8347, 0.0837, 0.8506], ["O", 0.1035, 0.4281, 0.8019], ["O", 0.4642, 0.63, 0.7088], ["Hf", 0.7697, 0.35, 0.8809], ["O", 0.4893, 0.8131, 0.7494], ["O", 0.0068, 0.8271, 0.9175], ["Hf", 0.3347, 0.509, 0.9372], ["Hf", 0.9959, 0.3399, 0.668], ["Hf", 0.7743, 0.5894, 0.7699], ["O", 0.6627, 0.4816, 0.6977], ["O", 0.9855, 0.984, 0.6468], ["O", 0.9665, 0.165, 0.6922], ["In", 0.8368, 0.5421, 0.9387], ["O", 0.8313, 0.9737, 0.9086], ["O", 0.8522, 0.1691, 0.9615], ["Hf", 0.4882, 0.3235, 0.9368], ["Hf", 0.3369, 0.9925, 0.6762], ["Hf", 0.8139, 0.488, 0.6765], ["O", 0.6592, 0.8251, 0.6429], ["O", 0.6629, 0.3682, 0.9609], ["O", 0.0171, 0.9945, 0.9596], ["Hf", 0.7029, 0.0299, 0.9329], ["In", 0.5295, 0.3113, 0.8292], ["Hf", 0.9868, 0.8229, 0.6772], ["O", 0.0963, 0.6942, 0.8441], ["O", 0.8619, 0.8075, 0.8622], ["O", 0.3986, 0.628, 0.7956], ["O", 0.8352, 0.6867, 0.9657], ["O", 0.7736, 0.5268, 0.8569], ["O", 0.1658, 0.3417, 0.646], ["O", 0.2042, 0.8666, 0.9589], ["O", 0.3541, 0.0343, 0.9098], ["In", 0.1512, 0.1636, 0.6674], ["In", 0.4958, 0.3353, 0.6737], ["O", 0.672, 0.9736, 0.6958], ["O", 0.8429, 0.328, 0.6941], ["Hf", 0.8454, 0.8288, 0.9363], ["O", 0.3039, 0.3216, 0.6947], ["O", 0.1606, 0.4424, 0.9067], ["O", 0.5422, 0.0713, 0.7895], ["O", 0.6112, 0.2052, 0.8549], ["In", 0.3621, 0.8607, 0.9354], ["In", 0.1611, 0.6548, 0.7141], ["O", 0.3368, 0.6561, 0.6474], ["Hf", 0.5986, 0.7149, 0.8061], ["In", 0.6541, 0.0403, 0.8233], ["In", 0.2359, 0.9914, 0.799], ["Hf", 0.3956, 0.5906, 0.7528], ["O", 0.8011, 0.9928, 0.7447], ["O", 0.2721, 0.7411, 0.8969], ["O", 0.7029, 0.8698, 0.959], ["O", 0.7288, 0.9139, 0.8003], ["O", 0.8025, 0.2433, 0.808], ["O", 0.603, 0.6396, 0.7619], ["Hf", 0.2683, 0.1782, 0.7293], ["In", 0.4106, 0.0356, 0.8681], ["O", 0.5867, 0.7216, 0.8508], ["O", 0.8541, 0.1615, 0.6436], ["O", 0.0269, 0.909, 0.8106], ["O", 0.1487, 0.0104, 0.6973], ["O", 0.8603, 0.6662, 0.6488], ["O", 0.4733, 0.0042, 0.6485], ["Hf", 0.2847, 0.3938, 0.8749], ["O", 0.9385, 0.5154, 0.9041], ["O", 0.6261, 0.1331, 0.7379], ["O", 0.9105, 0.2772, 0.7521], ["O", 0.1623, 0.8587, 0.6508], ["O", 0.2685, 0.8351, 0.7819], ["O", 0.5402, 0.0109, 0.9593], ["O", 0.4702, 0.482, 0.6475], ["O", 0.7958, 0.4486, 0.7491], ["Hf", 0.4383, 0.9607, 0.7527], ["O", 0.4714, 0.9062, 0.847], ["O", 0.4558, 0.5987, 0.8995], ["O", 0.4782, 0.4794, 0.96], ["O", 0.2947, 0.3729, 0.7519], ["O", 0.9776, 0.4957, 0.9611], ["O", 0.3261, 0.1583, 0.6479], ["Hf", 0.3494, 0.5278, 0.6737], ["O", 0.2718, 0.5622, 0.8579], ["In", 0.1473, 0.6304, 0.7948], ["Hf", 0.0938, 0.3108, 0.7663], ["Hf", 0.1089, 0.5793, 0.8772], ["O", 0.3434, 0.3429, 0.913], ["O", 0.1138, 0.2435, 0.856], ["Hf", 0.9176, 0.9689, 0.7749], ["O", 0.3269, 0.0856, 0.7593], ["O", 0.8275, 0.841, 0.6933], ["O", 0.1206, 0.0833, 0.896], ["O", 0.3507, 0.6776, 0.9583], ["O", 0.9885, 0.6621, 0.6984], ["O", 0.3119, 0.8668, 0.7122], ["O", 0.1681, 0.366, 0.9608], ["Hf", 0.9763, 0.2703, 0.8303], ["Hf", 0.1682, 0.005, 0.9304], ["O", 0.47, 0.4283, 0.8553], ["Hf", 0.7971, 0.9737, 0.6652], ["Hf", 0.9284, 0.7123, 0.8317], ["O", 0.9467, 0.6197, 0.7946], ["O", 0.5409, 0.9013, 0.9064], ["O", 0.6248, 0.376, 0.7907], ["O", 0.6266, 0.3768, 0.9037]]}, "structure_after_r2scan": {"lattice_angstrom": [[9.567, 5.524, 0.0], [-9.567, 5.524, 0.0], [0.0, 0.0, 46.206]], "sites_fractional": [["Ga", 0.9969, 0.5003, 0.6062], ["Ga", 0.1666, 0.8346, 0.6096], ["Ga", 0.9967, 0.9958, 0.6054], ["Ga", 0.1685, 0.3363, 0.6052], ["Ga", 0.3344, 0.6673, 0.6085], ["Ga", 0.3336, 0.1635, 0.6073], ["Ga", 0.4973, 0.4972, 0.6078], ["Ga", 0.6608, 0.8274, 0.6043], ["Ga", 0.4979, 0.9985, 0.6093], ["Ga", 0.6663, 0.333, 0.6076], ["Ga", 0.8332, 0.6638, 0.6085], ["Ga", 0.8329, 0.1658, 0.6045], ["N", 0.1664, 0.6684, 0.5949], ["N", 0.3311, 0.9974, 0.5937], ["N", 0.1657, 0.1654, 0.5939], ["N", 0.3344, 0.5015, 0.5928], ["N", 0.4963, 0.8338, 0.593], ["N", 0.4979, 0.3308, 0.5937], ["N", 0.6662, 0.6606, 0.5936], ["N", 0.832, 0.9971, 0.592], ["N", 0.6642, 0.1651, 0.5939], ["N", 0.831, 0.4993, 0.5928], ["N", 0.9996, 0.8304, 0.5938], ["N", 0.001, 0.3349, 0.5924], ["Ga", 0.1673, 0.6677, 0.552], ["Ga", 0.333, 0.9992, 0.5516], ["Ga", 0.1671, 0.1666, 0.5511], ["Ga", 0.3343, 0.5011, 0.551], ["Ga", 0.4987, 0.8338, 0.5512], ["Ga", 0.4998, 0.3332, 0.5515], ["Ga", 0.6669, 0.665, 0.5513], ["Ga", 0.8333, 0.9996, 0.5503], ["Ga", 0.6652, 0.1662, 0.5514], ["Ga", 0.8327, 0.5, 0.551], ["Ga", 0.0002, 0.8321, 0.5514], ["Ga", 0.0004, 0.3341, 0.5505], ["N", 0.0, 0.5, 0.5372], ["N", 0.1667, 0.8333, 0.5372], ["N", 0.0, 0.0, 0.5372], ["N", 0.1667, 0.3333, 0.5372], ["N", 0.3333, 0.6667, 0.5372], ["N", 0.3333, 0.1667, 0.5372], ["N", 0.5, 0.5, 0.5372], ["N", 0.6667, 0.8333, 0.5372], ["N", 0.5, 0.0, 0.5372], ["N", 0.6667, 0.3333, 0.5372], ["N", 0.8333, 0.6667, 0.5372], ["N", 0.8333, 0.1667, 0.5372], ["Ga", 0.0, 0.5, 0.4948], ["Ga", 0.1667, 0.8333, 0.4948], ["Ga", 0.0, 0.0, 0.4948], ["Ga", 0.1667, 0.3333, 0.4948], ["Ga", 0.3333, 0.6667, 0.4948], ["Ga", 0.3333, 0.1667, 0.4948], ["Ga", 0.5, 0.5, 0.4948], ["Ga", 0.6667, 0.8333, 0.4948], ["Ga", 0.5, 0.0, 0.4948], ["Ga", 0.6667, 0.3333, 0.4948], ["Ga", 0.8333, 0.6667, 0.4948], ["Ga", 0.8333, 0.1667, 0.4948], ["N", 0.1667, 0.6667, 0.481], ["N", 0.3333, 1.0, 0.481], ["N", 0.1667, 0.1667, 0.481], ["N", 0.3333, 0.5, 0.481], ["N", 0.5, 0.8333, 0.481], ["N", 0.5, 0.3333, 0.481], ["N", 0.6667, 0.6667, 0.481], ["N", 0.8333, 1.0, 0.481], ["N", 0.6667, 0.1667, 0.481], ["N", 0.8333, 0.5, 0.481], ["N", 0.0, 0.8333, 0.481], ["N", 1.0, 0.3333, 0.481], ["Ga", 0.1667, 0.6667, 0.4386], ["Ga", 0.3333, 1.0, 0.4386], ["Ga", 0.1667, 0.1667, 0.4386], ["Ga", 0.3333, 0.5, 0.4386], ["Ga", 0.5, 0.8333, 0.4386], ["Ga", 0.5, 0.3333, 0.4386], ["Ga", 0.6667, 0.6667, 0.4386], ["Ga", 0.8333, 1.0, 0.4386], ["Ga", 0.6667, 0.1667, 0.4386], ["Ga", 0.8333, 0.5, 0.4386], ["Ga", 0.0, 0.8333, 0.4386], ["Ga", 1.0, 0.3333, 0.4386], ["N", 0.0, 0.5, 0.4248], ["N", 0.1667, 0.8333, 0.4248], ["N", 0.0, 0.0, 0.4248], ["N", 0.1667, 0.3333, 0.4248], ["N", 0.3333, 0.6667, 0.4248], ["N", 0.3333, 0.1667, 0.4248], ["N", 0.5, 0.5, 0.4248], ["N", 0.6667, 0.8333, 0.4248], ["N", 0.5, 0.0, 0.4248], ["N", 0.6667, 0.3333, 0.4248], ["N", 0.8333, 0.6667, 0.4248], ["N", 0.8333, 0.1667, 0.4248], ["Ga", 0.0, 0.5, 0.3824], ["Ga", 0.1667, 0.8333, 0.3824], ["Ga", 0.0, 0.0, 0.3824], ["Ga", 0.1667, 0.3333, 0.3824], ["Ga", 0.3333, 0.6667, 0.3824], ["Ga", 0.3333, 0.1667, 0.3824], ["Ga", 0.5, 0.5, 0.3824], ["Ga", 0.6667, 0.8333, 0.3824], ["Ga", 0.5, 0.0, 0.3824], ["Ga", 0.6667, 0.3333, 0.3824], ["Ga", 0.8333, 0.6667, 0.3824], ["Ga", 0.8333, 0.1667, 0.3824], ["N", 0.1667, 0.6667, 0.3685], ["N", 0.3333, 1.0, 0.3685], ["N", 0.1667, 0.1667, 0.3685], ["N", 0.3333, 0.5, 0.3685], ["N", 0.5, 0.8333, 0.3685], ["N", 0.5, 0.3333, 0.3685], ["N", 0.6667, 0.6667, 0.3685], ["N", 0.8333, 1.0, 0.3685], ["N", 0.6667, 0.1667, 0.3685], ["N", 0.8333, 0.5, 0.3685], ["N", 0.0, 0.8333, 0.3685], ["N", 1.0, 0.3333, 0.3685], ["H", 0.3333, 1.0, 0.3465], ["H", 0.1667, 0.1667, 0.3465], ["H", 0.3333, 0.5, 0.3465], ["H", 0.5, 0.8333, 0.3465], ["H", 0.6667, 0.6667, 0.3465], ["H", 0.6667, 0.1667, 0.3465], ["H", 0.8333, 0.5, 0.3465], ["H", 0.0, 0.8333, 0.3465], ["H", 1.0, 0.3333, 0.3465], ["Ga", 0.9971, 0.4982, 0.9997], ["Ga", 0.1693, 0.8379, 0.9973], ["Ga", 0.0005, 0.0004, 0.0005], ["Ga", 0.167, 0.3356, 0.0003], ["Ga", 0.3347, 0.6695, 0.9996], ["Ga", 0.3323, 0.1673, 0.0009], ["Ga", 0.5015, 0.4976, 0.0003], ["Ga", 0.6688, 0.8366, 0.9993], ["Ga", 0.5066, 0.0044, 0.9996], ["Ga", 0.6653, 0.3342, 0.0011], ["Ga", 0.8362, 0.6681, 0.0029], ["Ga", 0.8376, 0.1682, 0.0012], ["N", 0.1663, 0.6689, 0.0121], ["N", 0.3372, 0.0013, 0.0131], ["N", 0.1658, 0.1683, 0.0139], ["N", 0.336, 0.5032, 0.0135], ["N", 0.502, 0.8351, 0.0134], ["N", 0.4982, 0.3322, 0.015], ["N", 0.6661, 0.6681, 0.0135], ["N", 0.8346, 0.9997, 0.0145], ["N", 0.6704, 0.1696, 0.014], ["N", 0.8327, 0.4997, 0.0148], ["N", 0.0054, 0.836, 0.0142], ["N", 0.0021, 0.3356, 0.0145], ["Ga", 0.1665, 0.6674, 0.0552], ["Ga", 0.3338, 0.9997, 0.0556], ["Ga", 0.1664, 0.167, 0.0562], ["Ga", 0.3337, 0.5006, 0.0559], ["Ga", 0.5005, 0.8336, 0.0558], ["Ga", 0.4997, 0.3332, 0.0566], ["Ga", 0.666, 0.6671, 0.056], ["Ga", 0.8335, 0.9997, 0.0563], ["Ga", 0.6669, 0.1669, 0.0562], ["Ga", 0.8334, 0.4995, 0.0566], ["Ga", 0.0019, 0.8343, 0.0562], ["Ga", 0.0004, 0.3338, 0.0563], ["N", 0.0, 0.5, 0.0701], ["N", 0.1667, 0.8333, 0.0701], ["N", 0.0, 0.0, 0.0701], ["N", 0.1667, 0.3333, 0.0701], ["N", 0.3333, 0.6667, 0.0701], ["N", 0.3333, 0.1667, 0.0701], ["N", 0.5, 0.5, 0.0701], ["N", 0.6667, 0.8333, 0.0701], ["N", 0.5, 0.0, 0.0701], ["N", 0.6667, 0.3333, 0.0701], ["N", 0.8333, 0.6667, 0.0701], ["N", 0.8333, 0.1667, 0.0701], ["Ga", 0.0, 0.5, 0.1124], ["Ga", 0.1667, 0.8333, 0.1124], ["Ga", 0.0, 0.0, 0.1124], ["Ga", 0.1667, 0.3333, 0.1124], ["Ga", 0.3333, 0.6667, 0.1124], ["Ga", 0.3333, 0.1667, 0.1124], ["Ga", 0.5, 0.5, 0.1124], ["Ga", 0.6667, 0.8333, 0.1124], ["Ga", 0.5, 0.0, 0.1124], ["Ga", 0.6667, 0.3333, 0.1124], ["Ga", 0.8333, 0.6667, 0.1124], ["Ga", 0.8333, 0.1667, 0.1124], ["N", 0.1667, 0.6667, 0.1263], ["N", 0.3333, 1.0, 0.1263], ["N", 0.1667, 0.1667, 0.1263], ["N", 0.3333, 0.5, 0.1263], ["N", 0.5, 0.8333, 0.1263], ["N", 0.5, 0.3333, 0.1263], ["N", 0.6667, 0.6667, 0.1263], ["N", 0.8333, 1.0, 0.1263], ["N", 0.6667, 0.1667, 0.1263], ["N", 0.8333, 0.5, 0.1263], ["N", 0.0, 0.8333, 0.1263], ["N", 1.0, 0.3333, 0.1263], ["Ga", 0.1667, 0.6667, 0.1686], ["Ga", 0.3333, 1.0, 0.1686], ["Ga", 0.1667, 0.1667, 0.1686], ["Ga", 0.3333, 0.5, 0.1686], ["Ga", 0.5, 0.8333, 0.1686], ["Ga", 0.5, 0.3333, 0.1686], ["Ga", 0.6667, 0.6667, 0.1686], ["Ga", 0.8333, 1.0, 0.1686], ["Ga", 0.6667, 0.1667, 0.1686], ["Ga", 0.8333, 0.5, 0.1686], ["Ga", 0.0, 0.8333, 0.1686], ["Ga", 1.0, 0.3333, 0.1686], ["N", 0.0, 0.5, 0.1825], ["N", 0.1667, 0.8333, 0.1825], ["N", 0.0, 0.0, 0.1825], ["N", 0.1667, 0.3333, 0.1825], ["N", 0.3333, 0.6667, 0.1825], ["N", 0.3333, 0.1667, 0.1825], ["N", 0.5, 0.5, 0.1825], ["N", 0.6667, 0.8333, 0.1825], ["N", 0.5, 0.0, 0.1825], ["N", 0.6667, 0.3333, 0.1825], ["N", 0.8333, 0.6667, 0.1825], ["N", 0.8333, 0.1667, 0.1825], ["Ga", 0.0, 0.5, 0.2248], ["Ga", 0.1667, 0.8333, 0.2248], ["Ga", 0.0, 0.0, 0.2248], ["Ga", 0.1667, 0.3333, 0.2248], ["Ga", 0.3333, 0.6667, 0.2248], ["Ga", 0.3333, 0.1667, 0.2248], ["Ga", 0.5, 0.5, 0.2248], ["Ga", 0.6667, 0.8333, 0.2248], ["Ga", 0.5, 0.0, 0.2248], ["Ga", 0.6667, 0.3333, 0.2248], ["Ga", 0.8333, 0.6667, 0.2248], ["Ga", 0.8333, 0.1667, 0.2248], ["N", 0.1667, 0.6667, 0.2387], ["N", 0.3333, 1.0, 0.2387], ["N", 0.1667, 0.1667, 0.2387], ["N", 0.3333, 0.5, 0.2387], ["N", 0.5, 0.8333, 0.2387], ["N", 0.5, 0.3333, 0.2387], ["N", 0.6667, 0.6667, 0.2387], ["N", 0.8333, 1.0, 0.2387], ["N", 0.6667, 0.1667, 0.2387], ["N", 0.8333, 0.5, 0.2387], ["N", 0.0, 0.8333, 0.2387], ["N", 1.0, 0.3333, 0.2387], ["H", 0.3333, 1.0, 0.2608], ["H", 0.1667, 0.1667, 0.2608], ["H", 0.3333, 0.5, 0.2608], ["H", 0.5, 0.8333, 0.2608], ["H", 0.6667, 0.6667, 0.2608], ["H", 0.6667, 0.1667, 0.2608], ["H", 0.8333, 0.5, 0.2608], ["H", 0.0, 0.8333, 0.2608], ["H", 1.0, 0.3333, 0.2608], ["O", 0.8256, 0.7663, 0.7551], ["O", 0.8058, 0.2177, 0.9095], ["O", 0.4243, 0.1576, 0.7028], ["In", 0.6775, 0.8046, 0.7241], ["Hf", 0.6891, 0.6169, 0.869], ["In", 0.9957, 0.3329, 0.9355], ["O", 0.9707, 0.3919, 0.8591], ["O", 0.1636, 0.4889, 0.6929], ["Hf", 0.4546, 0.7578, 0.8757], ["O", 0.9688, 0.4749, 0.6455], ["O", 0.087, 0.1058, 0.7499], ["O", 0.0035, 0.1503, 0.7966], ["Hf", 0.8004, 0.1484, 0.7188], ["Hf", 0.9472, 0.9974, 0.8785], ["O", 0.3443, 0.0997, 0.8376], ["O", 0.7309, 0.6393, 0.8151], ["O", 0.6676, 0.3535, 0.6469], ["Hf", 0.7168, 0.2601, 0.7736], ["O", 0.729, 0.6432, 0.9105], ["O", 0.3196, 0.1685, 0.961], ["O", 0.1954, 0.5584, 0.7525], ["O", 0.853, 0.0749, 0.8525], ["O", 0.1089, 0.4154, 0.8019], ["O", 0.4719, 0.6234, 0.7103], ["Hf", 0.7864, 0.3479, 0.8793], ["O", 0.5035, 0.8068, 0.75], ["O", 0.0002, 0.8696, 0.9103], ["Hf", 0.345, 0.5089, 0.9384], ["Hf", 1.0, 0.3404, 0.6682], ["Hf", 0.7512, 0.5634, 0.7714], ["O", 0.6645, 0.4841, 0.6969], ["O", 0.9885, 0.9842, 0.6466], ["O", 0.9696, 0.1655, 0.6926], ["In", 0.8153, 0.5072, 0.9377], ["O", 0.7985, 0.9452, 0.9079], ["O", 0.8479, 0.1602, 0.9616], ["Hf", 0.4803, 0.2958, 0.9337], ["Hf", 0.3401, 0.9885, 0.6763], ["Hf", 0.8154, 0.4868, 0.6764], ["O", 0.6616, 0.8252, 0.643], ["O", 0.6442, 0.342, 0.9618], ["O", 0.0018, 0.9796, 0.9607], ["Hf", 0.6995, 0.0274, 0.9332], ["In", 0.5259, 0.2991, 0.8322], ["Hf", 0.9913, 0.8209, 0.6768], ["O", 0.1066, 0.6799, 0.84], ["O", 0.8776, 0.804, 0.8591], ["O", 0.3916, 0.6365, 0.7969], ["O", 0.8396, 0.6722, 0.9632], ["O", 0.7918, 0.5184, 0.8557], ["O", 0.1685, 0.3405, 0.6462], ["O", 0.1926, 0.8677, 0.957], ["O", 0.3643, 0.0872, 0.9113], ["In", 0.1531, 0.1613, 0.6681], ["In", 0.4974, 0.332, 0.6738], ["O", 0.676, 0.9714, 0.6962], ["O", 0.8468, 0.3294, 0.6942], ["Hf", 0.8318, 0.8132, 0.9365], ["O", 0.3066, 0.3191, 0.6949], ["O", 0.1717, 0.4507, 0.9063], ["O", 0.5465, 0.0635, 0.7899], ["O", 0.6179, 0.2018, 0.857], ["In", 0.3516, 0.8522, 0.9364], ["In", 0.1594, 0.6495, 0.716], ["O", 0.3399, 0.6524, 0.6475], ["Hf", 0.5936, 0.7063, 0.8071], ["In", 0.6635, 0.0336, 0.8236], ["In", 0.2549, 0.9899, 0.7997], ["Hf", 0.3966, 0.581, 0.7525], ["O", 0.81, 0.0009, 0.745], ["O", 0.2722, 0.7651, 0.8944], ["O", 0.6938, 0.859, 0.9589], ["O", 0.7291, 0.9029, 0.8004], ["O", 0.8093, 0.2365, 0.8103], ["O", 0.569, 0.5885, 0.7695], ["Hf", 0.2728, 0.1737, 0.73], ["In", 0.4273, 0.0308, 0.873], ["O", 0.5917, 0.725, 0.8517], ["O", 0.8562, 0.1613, 0.6438], ["O", 0.0362, 0.8969, 0.8048], ["O", 0.1529, 0.0054, 0.6973], ["O", 0.8639, 0.6654, 0.6485], ["O", 0.4755, 0.0016, 0.6484], ["Hf", 0.2986, 0.4054, 0.8745], ["O", 0.9485, 0.5213, 0.9036], ["O", 0.6264, 0.1257, 0.7386], ["O", 0.9088, 0.2769, 0.7527], ["O", 0.1656, 0.8568, 0.6505], ["O", 0.2774, 0.8298, 0.7816], ["O", 0.5321, 0.0028, 0.9596], ["O", 0.4701, 0.4782, 0.6475], ["O", 0.7666, 0.4257, 0.7485], ["Hf", 0.4449, 0.9509, 0.7525], ["O", 0.4791, 0.9073, 0.8461], ["O", 0.4575, 0.6254, 0.9044], ["O", 0.4819, 0.4718, 0.9602], ["O", 0.291, 0.3628, 0.7518], ["O", 0.9635, 0.4733, 0.9606], ["O", 0.3271, 0.1554, 0.648], ["Hf", 0.3539, 0.5265, 0.6742], ["O", 0.2884, 0.5767, 0.8582], ["In", 0.1927, 0.6314, 0.7992], ["Hf", 0.09, 0.3003, 0.7661], ["Hf", 0.1166, 0.5804, 0.8776], ["O", 0.3641, 0.358, 0.9118], ["O", 0.15, 0.2578, 0.8524], ["Hf", 0.9176, 0.9592, 0.7743], ["O", 0.3347, 0.0818, 0.7593], ["O", 0.8348, 0.8433, 0.6927], ["O", 0.1031, 0.1296, 0.9044], ["O", 0.3446, 0.6748, 0.9588], ["O", 0.9912, 0.6609, 0.6987], ["O", 0.3171, 0.8612, 0.7127], ["O", 0.1698, 0.3597, 0.9606], ["Hf", 0.989, 0.2586, 0.8312], ["Hf", 0.1614, 0.0266, 0.9317], ["O", 0.4865, 0.4393, 0.8558], ["Hf", 0.7998, 0.9734, 0.6651], ["Hf", 0.9423, 0.7065, 0.827], ["O", 0.9342, 0.61, 0.791], ["O", 0.531, 0.9329, 0.9045], ["O", 0.6254, 0.3627, 0.7942], ["O", 0.6488, 0.3672, 0.9063]]}, "definitions": "The barrier for holes is the channel's valence edge less the insulator's, and that for electrons is the insulator's conduction edge less the channel's. By our own rule, the glass's valence edge passes over one filled level for every 20 anions, which in oxides usually puts it 0.2 to 0.7 eV under the highest, and with nitrogen can put it further. Its conduction edge passes over up to as many empty levels that are spread over fewer than ten atoms.", "run_times": ["r²SCAN and HSE06 on the channel's crystal (4 atoms): 11 s on 16 vCPUs (Intel Xeon).", "melt, quench and vibrations of the glass with PET-MAD, 6 runs (114 atoms): 968 to 2,428 s each on 4 vCPUs (AMD EPYC, Intel Xeon).", "r²SCAN relaxation of the glass in the DFT code, 6 runs (114 atoms): 215 to 693 s each on 16 vCPUs (AMD EPYC, Intel Xeon).", "levels of the glass in the DFT code, once with HSE06 and twice with dielectric-dependent PBE0, 6 runs (114 atoms): 600 to 2,078 s each on 16 vCPUs (AMD EPYC, Intel Xeon).", "melt and quench of the insulator on the channel with PET-MAD, 10 runs (291 atoms): 812 to 2,088 s each on 16 vCPUs (AMD EPYC, Intel Xeon).", "r²SCAN relaxation of the stack in the DFT code, 10 runs (381 atoms): 445 to 1,617 s each on 16 vCPUs (AMD EPYC, Intel Xeon)."]}